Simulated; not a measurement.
{"formula": "C5H6AgN3O3", "space_group": "P1", "property": "orbital make-up of the electronic states", "method": {"name": "r²SCAN+rVV10, with Löwdin's projections of the states", "program": "our DFT code", "known_error": "In our tests on 61 crystals, our DFT code and VASP agreed within 0.05 eV on a centre and 1 point on a share nine times in ten, but another choice of orbitals often changes a share by 10 to 60% of itself, and typically moves a centre by 0.1 eV, or by 0.3 for an early metal's d and 0.7 for a metal's p."}, "notes": ["Our DFT code projects the states on free atoms' orbitals, made orthogonal by Löwdin's method, and our own script averages over energy, so counts and shares are approximate.", "A shell's centre is the mean energy of the middle 80% of its filled states, over all its element's atoms, and its marks are the means around their 10% and 90% points. Its count includes its share of the bonds, so a formally empty shell has one too.", "Energies are from the valence-band top, and states are counted down to −12 eV. A shell may have gaps between its marks, so its centre is a mean and needn't be a level. Weight in a distant band can pull a mark far out, and the centre too.", "The shares of the highest filled and the lowest empty state are means over any states that are degenerate with them. Those within 0.3 eV can differ, since a flatter band nearby can outweigh that state.", "The rest of the states lies in shells that aren't named, such as most elements' outer s, or in no orbital, as between the atoms. Most metals' empty p shells aren't projected on, so their neighbours' counts and shares take in part of that weight.", "The remaining notes are on the crystal's structure and ground state.", "r²SCAN+rVV10 puts Cu's and Ag's filled d levels too high, so such a compound's gap is typically 0.6 to 1.1 eV too narrow, and can close."], "caution": "Some of these results are doubtful; see the notes after them.", "structure": {"cell": {"a": 7.234, "b": 10.241, "c": 10.851, "alpha": 69.73, "beta": 72.23, "gamma": 90.59}, "sites": [["Ag", "1a", -0.0131, 0.0073, 0.0143], ["Ag", "1a", 0.0942, 0.4891, 0.9507], ["Ag", "1a", 0.3888, 0.514, 0.4822], ["Ag", "1a", 0.5578, 0.4804, 0.9228], ["C", "1a", 0.0045, 0.7045, 0.693], ["C", "1a", 0.1315, 0.3622, 0.3688], ["C", "1a", 0.1318, 0.4333, 0.2335], ["C", "1a", 0.1657, 0.2218, 0.4053], ["C", "1a", 0.1821, 0.2355, 0.1773], ["C", "1a", 0.1908, 0.1586, 0.3084], ["C", "1a", 0.3739, 0.8973, 0.8454], ["C", "1a", 0.3922, 0.9536, 0.7044], ["C", "1a", 0.409, 0.7589, 0.8994], ["C", "1a", 0.4467, 0.8709, 0.6251], ["C", "1a", 0.4847, 0.735, 0.6859], ["C", "1a", 0.6481, 0.4255, 0.1921], ["C", "1a", 0.6559, 0.2227, 0.1439], ["C", "1a", 0.6734, 0.3565, 0.3204], ["C", "1a", 0.68, 0.1463, 0.2701], ["C", "1a", 0.688, 0.2132, 0.3599], ["C", "1a", 0.8547, 0.8838, 0.8252], ["C", "1a", 0.886, 0.924, 0.6832], ["C", "1a", 0.9048, 0.7541, 0.8935], ["C", "1a", 0.9604, 0.8327, 0.6171], ["O", "1a", 0.0492, 0.2619, 0.9075], ["O", "1a", 0.1871, 0.2291, 0.7138], ["O", "1a", 0.2449, 0.4309, 0.7299], ["O", "1a", 0.4505, 0.7675, 0.3777], ["O", "1a", 0.3995, 0.6954, 0.223], ["O", "1a", 0.4835, 0.9174, 0.1711], ["O", "1a", 0.5249, 0.2556, 0.8671], ["O", "1a", 0.7059, 0.2262, 0.6801], ["O", "1a", 0.7375, 0.427, 0.7031], ["O", "1a", 0.9183, 0.6917, 0.4063], ["O", "1a", 0.88, 0.7215, 0.2079], ["O", "1a", 0.9723, 0.9012, 0.2488], ["N", "1a", 0.0993, 0.4308, 0.4628], ["N", "1a", 0.1546, 0.371, 0.1408], ["N", "1a", 0.1609, 0.3058, 0.7825], ["N", "1a", 0.3209, 0.9749, 0.9317], ["N", "1a", 0.4442, 0.7932, 0.2571], ["N", "1a", 0.4651, 0.6803, 0.8212], ["N", "1a", 0.6397, 0.3603, 0.1059], ["N", "1a", 0.6561, 0.3038, 0.7498], ["N", "1a", 0.6797, 0.4326, 0.4048], ["N", "1a", 0.7803, 0.9704, 0.8998], ["N", "1a", 0.9236, 0.7709, 0.2882], ["N", "1a", 0.9785, 0.6667, 0.8292], ["H", "1a", 0.0221, 0.3664, 0.5613], ["H", "1a", 0.0626, 0.6302, 0.6451], ["H", "1a", 0.034, 0.5194, 0.4355], ["H", "1a", 0.1084, 0.5428, 0.2004], ["H", "1a", 0.1714, 0.1649, 0.5087], ["H", "1a", 0.1989, 0.1895, 0.099], ["H", "1a", 0.2181, 0.0502, 0.3322], ["H", "1a", 0.3534, 0.933, 0.0215], ["H", "1a", 0.3649, 0.0608, 0.6596], ["H", "1a", 0.383, 0.0773, 0.8834], ["H", "1a", 0.3961, 0.7116, 1.0085], ["H", "1a", 0.4602, 0.9097, 0.516], ["H", "1a", 0.5331, 0.6686, 0.6262], ["H", "1a", 0.63, 0.536, 0.1604], ["H", "1a", 0.6454, 0.1736, 0.0722], ["H", "1a", 0.7221, 0.3776, 0.4873], ["H", "1a", 0.6665, 0.9217, 0.9897], ["H", "1a", 0.6923, 0.0354, 0.2961], ["H", "1a", 0.7072, 0.1564, 0.4592], ["H", "1a", 0.7619, 0.5289, 0.3496], ["H", "1a", 0.7408, 0.0587, 0.8396], ["H", "1a", 0.8481, 0.0243, 0.6273], ["H", "1a", 0.8876, 0.7217, 1.0031], ["H", "1a", 0.9805, 0.8575, 0.508]], "relaxed_in": "r²SCAN+rVV10", "starting_structure": "a measured one from the Crystallography Open Database"}, "values": {"filled_shells": {"Ag 4d": {"electrons_per_atom": 9.9, "centre_eV": -1.84, "lower_mark_eV": -3.5, "upper_mark_eV": -0.5}, "C 2p": {"electrons_per_atom": 2.8, "centre_eV": -5.62, "lower_mark_eV": -10.5, "upper_mark_eV": -1.6}, "O 2p": {"electrons_per_atom": 4.5, "centre_eV": -4.11, "lower_mark_eV": -9.1, "upper_mark_eV": -1.3}, "N 2p": {"electrons_per_atom": 3.2, "centre_eV": -6.33, "lower_mark_eV": -9.7, "upper_mark_eV": -1.6}, "H 1s": {"electrons_per_atom": 0.6, "centre_eV": -6.89, "lower_mark_eV": -10.7, "upper_mark_eV": -4.0}}, "shares_within_0.3_eV_of_the_valence_band_top_percent": {"Ag 4d": 37, "N 2p": 24, "C 2p": 22, "O 2p": 11, "H 1s": 1, "the rest": 6}, "shares_within_0.3_eV_of_the_conduction_band_bottom_percent": {"C 2p": 35, "N 2p": 30, "O 2p": 25, "H 1s": 1, "Ag 4d": 1, "the rest": 7}, "shares_of_the_highest_filled_state_percent": {"C 2p": 30, "Ag 4d": 29, "N 2p": 28, "O 2p": 8, "the rest": 5}, "shares_of_the_lowest_empty_state_percent": {"C 2p": 51, "N 2p": 26, "O 2p": 12, "H 1s": 1, "Ag 4d": 1, "the rest": 9}}, "ground_state": {"method": "r²SCAN+rVV10", "program": "our DFT code", "energy_above_hull_meV_per_atom": 424, "magnetic_order": "none"}, "notes_on_the_results": {"notes": ["What a shell has below the lowest energy that is counted, as in the 2s bands of N, O and F, is left out, so its count can be short. That limit may run through a band here, so the marks and centres of C 2p and H 1s may depend on it.", "The remaining notes are on the crystal's structure and ground state.", "Its volume ends 6% smaller than in the measured structure from which it began. The calculation leaves out thermal and zero-point expansion."]}, "run_times": {"this_property": ["Our DFT code, r²SCAN+rVV10 single point with density of states (72 atoms, 36 k-points, 288-point k-mesh for the density of states): 11 min on 16 vCPUs (AMD EPYC)."]}}